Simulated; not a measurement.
{"formula": "LiBaScBr6", "space_group": "P-31c", "property": "relaxed structure and formation energy", "method": {"name": "r²SCAN+rVV10", "program": "dft"}, "notes": ["A learned potential took the relaxation's first steps, and DFT finished it. No distortion of lower symmetry was looked for, except any that an order of spins or orbitals brings, so the crystal may be unstable against one.", "The hull is built from a list of measured and predicted phases of these elements, in the same method. Most of those were relaxed by a learned potential and then loosely by DFT, which in a few left the potential's cell as it was.", "In our tests the cohesive energies of 22 transition metals missed by 0.4 eV per atom on average, and a compound carries its elements' errors in proportion.", "The formation energy is relative to bcc Li, bcc Ba, hcp Sc (ferromagnetic in r²SCAN+rVV10, unlike the real metal; the moments lower that metal by about 40 meV per Sc atom) and solid Br₂.", "Our list of phases has no other structure of this formula, so none was compared.", "The gap of a halide in r²SCAN+rVV10 is typically 25 to 35% too narrow, by our tests."], "structure": {"cell": {"a": 6.969, "c": 13.656}, "sites": [["Li", "2c", "1/3", "2/3", 0.25], ["Ba", "2b", 0, 0, 0], ["Sc", "2d", "2/3", "1/3", 0.25], ["Br", "12i", 0.0067, 0.3755, 0.6378]], "relaxed_in": "r²SCAN+rVV10", "before_relaxation": {"source": "a calculated one from the Alexandria database", "space_group": "P-31c", "cell": {"a": 7.086, "c": 13.927}, "sites": [["Li", "2c", "1/3", "2/3", 0.25], ["Ba", "2b", 0, 0, 0], ["Sc", "2d", "2/3", "1/3", 0.25], ["Br", "12i", 0.0096, 0.3754, 0.6396]]}}, "values": {"formation_energy_eV_per_atom": -2.056, "energy_above_hull_meV_per_atom": 50, "cohesive_energy_eV_per_atom": 3.94, "band_gap_eV": 3.73, "gap_is_direct": false, "least_direct_gap_eV": 3.74, "density_g_per_cm3": 3.87, "volume_Å3_per_atom": 31.91, "magnetic_order": "none", "dimensions_of_bonding": 3, "is_polar": false, "nearest_neighbours_Å": {"Sc–Br": 2.65, "Li–Br": 2.71, "Ba–Br": 3.2}, "neighbours": {"Li": "6 Br at 2.71 Å [LiBr₆ octahedron, angles 82 to 97°]", "Ba": "6 Br at 3.20 Å [BaBr₆ octahedron]", "Sc": "6 Br at 2.65 Å [ScBr₆ octahedron, angles 84 to 97°]", "Br": "1 Sc at 2.65 Å, 1 Li at 2.71 Å and 1 Ba at 3.20 Å"}, "lowest_mixture_of_other_formulas": [{"formula": "ScBr3", "space_group": "R-3", "share_of_atoms": 0.444, "formation_energy_eV_per_atom": -1.954, "structure_is_by_analogy": true}, {"formula": "BaBr2", "space_group": "Pnma", "share_of_atoms": 0.333, "formation_energy_eV_per_atom": -2.556, "structure_is_from": "the Materials Project"}, {"formula": "LiBr", "space_group": "Fm-3m", "share_of_atoms": 0.222, "formation_energy_eV_per_atom": -1.736, "structure_is_from": "the Materials Project"}], "energy_above_that_mixture_meV_per_atom": 50}, "notes_on_the_results": {"notes": ["Through its 6 Br, Li shares edges with 3 Sc, and corners with 6 Ba. Through its 6 Br, Ba shares corners with 6 Li and 6 Sc. Through its 6 Br, Sc shares edges with 3 Li, and corners with 6 Ba.", "No moments survive from a start with parallel spins.", "The band gap is indirect, from a point near k = (0.28, 0.06, 0) to Γ. The least direct gap lies at Γ. Here k is in the reciprocal axes of the conventional cell."], "on_the_method": {"known_error": "On compounds with a large volume per atom in our tests, it missed measured formation enthalpies by 0.06 eV per atom and volumes by 1.7% on average. Its competing phases and elements may have used any of our builds. Put on one zero, their energies agreed within 0.13 meV per atom in nine of ten, but about one magnetic run in fifty ended in another state."}}, "run_times": {"relaxation_and_ground_state": ["The learned potential PET-MAD, first guess at the structure, which DFT may not use (18 atoms): 9 s on 4 vCPUs (AMD EPYC).", "r²SCAN+rVV10 single point, 2 runs (18 atoms): 9 s (32 k-points, spin-polarised) and 11 s (75 k-points) on 16 vCPUs (Intel Xeon).", "r²SCAN+rVV10 relaxation (18 atoms, 32 k-points, 5 steps): 9 s on 16 vCPUs (Intel Xeon).", "r²SCAN+rVV10 single point with band energies, 2 runs (18 atoms, 32 k-points): 9 s (bands at 22 k-points) and 12 s (bands at 29 k-points) on 16 vCPUs (Intel Xeon).", "Together these used 14 vCPU-minutes."]}}